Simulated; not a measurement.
{"formula": "Sc2Cu2Zn3", "space_group": "C2/m", "property": "relaxed structure and formation energy", "method": {"name": "r²SCAN", "program": "dft", "known_error": "On alloys and other crystals with few anions or none in our tests, it missed measured formation enthalpies by 0.05 eV per atom and volumes by 1.5% on average. Its competing phases and elements may have used any of our builds. Put on one zero, their energies agreed within 0.13 meV per atom in nine of ten, but about one magnetic run in fifty ended in another state."}, "notes": ["A learned potential took the relaxation's first steps, and DFT finished it. No distortion of lower symmetry was looked for, except any that an order of spins or orbitals brings, so the crystal may be unstable against one.", "The hull is built from a list of measured and predicted phases of these elements, in the same method. Most of those were relaxed by a learned potential and then loosely by DFT, which in a few left the potential's cell as it was.", "In our tests the cohesive energies of 22 transition metals missed by 0.4 eV per atom on average, and a compound carries its elements' errors in proportion.", "The states at the Fermi level are averaged over about 0.1 eV.", "A label such as Zn1 counts that element's sites, in the structure's order.", "The formation energy is relative to hcp Sc (ferromagnetic in r²SCAN, unlike the real metal; the moments lower that metal by about 40 meV per Sc atom), fcc Cu and hcp Zn.", "Our list of phases has no other structure of this formula, so none was compared."], "values": {"formation_energy_eV_per_atom": -0.319, "energy_above_hull_meV_per_atom": 18, "cohesive_energy_eV_per_atom": 3.21, "band_gap_eV": 0.0, "states_at_fermi_level_per_eV_per_atom": 0.54, "unenhanced_sommerfeld_coefficient_mJ_per_K2_per_mol_of_atoms": 1.28, "density_g_per_cm3": 6.24, "volume_Å3_per_atom": 15.72, "magnetic_order": "none", "dimensions_of_bonding": 3, "is_polar": false, "nearest_neighbours_Å": {"Cu–Zn": 2.48, "Sc–Cu": 2.66}, "neighbours": {"Sc": "4 Cu (1 at 2.66, 1 at 2.75 and 2 at 2.78 Å), 8 Zn at 2.90 to 3.07 Å and 3 Sc (1 at 3.46 and 2 at 3.50 Å)", "Cu": "5 Zn (1 at 2.48, 2 at 2.53 and 2 at 2.59 Å), 4 Sc (1 at 2.66, 1 at 2.75 and 2 at 2.78 Å) and 1 Cu at 2.93 Å", "Zn1": "4 Cu at 2.53 Å, 2 Zn at 2.57 Å and 6 Sc (2 at 3.01 and 4 at 3.07 Å)", "Zn2": "3 Cu (1 at 2.48 and 2 at 2.59 Å), 4 Zn (1 at 2.57, 1 at 2.58 and 2 at 3.01 Å) and 5 Sc (1 at 2.90, 2 at 2.92 and 2 at 3.05 Å) [distorted cuboctahedron]"}, "lowest_mixture_of_other_formulas": [{"formula": "ScZn2", "space_group": "P6/mmm", "share_of_atoms": 0.357, "formation_energy_eV_per_atom": -0.407, "structure_is_by_analogy": true}, {"formula": "ScCuZn", "space_group": "P-62m", "share_of_atoms": 0.357, "formation_energy_eV_per_atom": -0.338, "structure_is_from": "OQMD"}, {"formula": "Sc2Cu7Zn3", "space_group": "Cm", "share_of_atoms": 0.286, "formation_energy_eV_per_atom": -0.251, "structure_is_from": "our own calculations"}], "energy_above_that_mixture_meV_per_atom": 18}, "structure": {"cell": {"a": 9.038, "b": 4.129, "c": 6.35, "beta": 111.79}, "sites": [["Sc", "4i", 0.3568, 0, 0.2282], ["Cu", "4i", 0.355, 0, 0.7947], ["Zn", "2a", 0, 0, 0], ["Zn", "4i", 0.1196, 0, 0.4354]], "relaxed_in": "r²SCAN", "before_relaxation": {"source": "a calculated one from the Alexandria database", "space_group": "C2/m", "cell": {"a": 9.092, "b": 4.178, "c": 6.432, "beta": 111.58}, "sites": [["Sc", "4i", 0.3576, 0, 0.2284], ["Cu", "4i", 0.3534, 0, 0.7968], ["Zn", "2a", 0, 0, 0], ["Zn", "4i", 0.1195, 0, 0.4355]]}}, "notes_on_the_results": {"notes": ["The relaxed crystal is itself among the listed phases, one from Alexandria.", "No lower state came from starting with parallel or opposed spins."]}, "run_times": {"relaxation_and_ground_state": ["The learned potential PET-MAD, first guess at the structure, which DFT may not use (7 atoms): 10 s on 4 vCPUs (AMD EPYC).", "r²SCAN single point, 7 runs (7 atoms): from 11 s (288 k-points, light settings) to 26 s (288 k-points, spin-polarised, light settings) on 4 vCPUs (AMD EPYC), summing to 2.0 min.", "r²SCAN single point, 5 runs: from 10 s (7 atoms, 864 k-points) to 15 s (14 atoms, 144 k-points, spin-polarised, light settings) on 16 vCPUs (AMD EPYC), summing to 62 s.", "r²SCAN relaxation, 2 runs (7 atoms): 13 s (405 k-points, 6 steps) and 18 s (864 k-points, 5 steps) on 16 vCPUs (AMD EPYC).", "r²SCAN single point with band energies (7 atoms, 450 k-points, bands at 539 k-points): 10 s on 16 vCPUs (AMD EPYC).", "Together these used 36 vCPU-minutes."]}}